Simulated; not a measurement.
{"formula": "AgCd2GaSe4", "space_group": "I-42m", "property": "point defect", "of": {"defect": "Ga on Cd's site"}, "method": {"name": "r²SCAN+rVV10 supercell at one k-point, searched from several starting structures in PBEsol, corrected for its size, and set against HSE06's band edges", "program": "VASP 6.6.1, with our DFT code for the band edges and the permittivity, and pydefect 0.10.1 for the correction", "known_error": "This sort of defect wasn't checked systematically, but donors' levels deeper than 0.1 eV were 0.4 eV from measured ones on average, and anion vacancies' 0.6 eV; formation energies were 0.5 eV off for Schottky and Frenkel pairs, nearly all in halides, and a like calculation of neutral oxygen vacancies was 0.8 eV off."}, "notes": ["Charges from +1 to −1 were calculated, in a supercell of 48 atoms whose images lie 11.2 Å apart. There, at one mean-value k-point, away from Γ, VASP relaxed nine defect structures with PBEsol, and then, with r²SCAN+rVV10, the best at each charge that the defect held. A relaxation stops, often at its first step in the second functional, once it is predicted to gain under 4 meV more in the first or 8 meV in the second, and that gain is counted. One that runs out of steps may have up to 50 meV left. The size correction (after Kumagai and Oba) uses a static permittivity of 10.1 to 10.2 by axis.", "Only the nearest neighbours are listed, so longer bonds may be left out.", "The remaining notes are on the crystal's structure and ground state.", "r²SCAN+rVV10 puts Cu's and Ag's filled d levels too high, so such a compound's gap is typically 0.6 to 1.1 eV too narrow, and can close."], "caution": "Some of these results are doubtful; see the notes after them.", "values": {"host_band_gap_eV": 1.44, "stable_charges": [1, 0], "transition_levels": [{"charges": "+1/0", "above_valence_band_eV": 1.43, "below_conduction_band_eV": 0.01, "kind": "shallow donor"}], "formation_energy_with_fermi_level_at_valence_band_top_eV": {"+1": -0.55, "0": 0.88}, "formation_energy_with_fermi_level_in_mid_gap_eV": 0.17, "growth_for_these_energies": {"favours_the_defect": "most", "chemical_potentials_from_elements_at_0_K_eV": {"Ga": -1.18, "Cd": -1.01}, "in_equilibrium_with": ["elemental Ag", "solid CdSe from the Materials Project", "solid AgGaSe₂ from the Materials Project", "solid CdGa₂Se₄ from the Materials Project"]}, "opposite_growth": {"chemical_potentials_from_elements_at_0_K_eV": {"Ga": -1.8, "Cd": -1.4}, "in_equilibrium_with": ["solid CdSe from the Materials Project", "solid AgGaSe₂ from the Materials Project", "solid AgSe₂ (structure by analogy)", "solid Ag₉GaSe₆ from the Materials Project"], "adds_to_formation_energy_eV": 0.23}}, "structure": {"cell": {"a": 6.053, "c": 11.533}, "sites": [["Ag", "2a", 0, 0, 0], ["Cd", "4d", 0, 0.5, 0.25], ["Ga", "2b", 0, 0, 0.5], ["Se", "8i", 0.2334, 0.2334, 0.383]], "relaxed_in": "r²SCAN+rVV10", "starting_structure": "a calculated one from the Alexandria database"}, "ground_state": {"method": "r²SCAN+rVV10", "program": "our DFT code", "energy_above_hull_meV_per_atom": 2, "magnetic_order": "none"}, "notes_on_the_results": {"notes": ["Aligned by the mean electrostatic potential, HSE06's valence-band top lies 0.33 eV below r²SCAN+rVV10's, and its conduction-band bottom 0.26 eV above r²SCAN+rVV10's, whose gap is 0.85 eV with the supercell's settings. Unless it is said below, a deep level stays put while those edges move, so its depth changes by that edge's shift.", "The level (+1/0) is shallow: no deeper state of its electron was found by a search that began in PBEsol, and a hydrogen-like model with a calculated band mass of 0.11 free-electron masses binds it by roughly 0.015 eV.", "At a charge of +1, it has 4 Se at 2.44 Å, where Cd had 4 Se at 2.64 Å.", "These energies put the crystal 2 meV per atom above its competing phases of other formulas, which is within the functional's error, so it is taken as level with them, which narrows the chemical potentials' range or fixes them.", "At a charge of −1 the extra electrons spread widely from each of the search's usual starting structures that settled in PBEsol, whose conduction band lies too low. So two distorted starting structures were relaxed again at a k-point where that band lies 0.64 eV higher. The lowest structure that kept those electrons localised was relaxed in r²SCAN+rVV10 at the usual k-point, and kept them there too.", "With the Fermi level at the valence-band top, the formation energy is 3.20 eV at a charge of −1. By these runs that charge is never stable, and in a larger cell the defect may not keep it.", "With the Fermi level less than 0.55 eV above the valence-band top its energy is below zero, so it would form until it had pushed the Fermi level back."]}, "run_times": {"this_property": ["Our DFT code, r²SCAN single point, 2 runs (8 atoms): 9 s (75 k-points) and 14 s (200 k-points) on 4 vCPUs (AMD EPYC).", "Our DFT code, r²SCAN single point with band energies, 3 runs (8 atoms, 5×5×5 k-mesh): from 10 s (bands at 3 k-points) to 25 s (bands at 70 k-points) on 4 vCPUs (AMD EPYC), summing to 47 s.", "Our DFT code, HSE06 single point with band energies (8 atoms, 75 k-points, bands at 1 k-point): 47 s on 16 vCPUs (AMD EPYC).", "Our DFT code, r²SCAN DFPT Γ-point phonons, permittivity and Born charges with their ground state (8 atoms, 5×5×5 k-mesh, further k-points of its own for the field's response): 67 s on 16 vCPUs (AMD EPYC).", "pydefect, finite-size charge corrections, 11 runs: 1 to 3 s each on 4 vCPUs (AMD EPYC), summing to 24 s.", "Its runs, timed or not, include those on the perfect crystal, and any on an element, but not those behind its hull of competing phases."]}}